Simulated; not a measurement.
{"formula": "V3Fe", "space_group": "P4/mmm", "property": "relaxed structure and formation energy", "method": {"name": "r²SCAN", "program": "dft", "known_error": "On magnetic metals in our tests, it missed measured formation enthalpies by 0.08 eV per atom and volumes by 2% on average. Its competing phases and elements may have used any of our builds. Put on one zero, their energies agreed within 0.13 meV per atom in nine of ten, but about one magnetic run in fifty ended in another state."}, "notes": ["A learned potential took the relaxation's first steps, and DFT finished it. No distortion of lower symmetry was looked for, except any that an order of spins or orbitals brings, so the crystal may be unstable against one.", "The hull is built from a list of measured and predicted phases of these elements, in the same method. Most of those were relaxed by a learned potential and then loosely by DFT, which in a few left the potential's cell as it was.", "In our tests the cohesive energies of 22 transition metals missed by 0.4 eV per atom on average, and a compound carries its elements' errors in proportion.", "The states at the Fermi level are averaged over about 0.1 eV.", "A label such as V1 counts that element's sites, in the structure's order.", "The formation energy is relative to bcc V and ferromagnetic bcc Fe.", "r²SCAN puts the magnetic metals Cr, Fe and Co too low in energy beside many of their compounds, so one that has been made can seem unstable, most of all where that element is among its competing phases. In our tests, the formation energies of CoSb, Co₂P, Zr₂Co, HfCo₂, FeGe, FeSi and Cr₃Si lay about 0.1 to 0.2 eV per atom above measured ones, but those of Pt's alloys with Cr or Fe (CrPt₃, FePt, FePt₃ and Fe₃Pt) lay about as far below.", "r²SCAN can give a metal moments that are too large, or that the real one lacks, and can choose the wrong order."], "caution": "Some of these results are doubtful; see the notes after them.", "structure": {"cell": {"a": 4.141, "c": 2.945}, "sites": [["V", "1a", 0, 0, 0], ["V", "2e", 0, 0.5, 0.5], ["Fe", "1c", 0.5, 0.5, 0]], "relaxed_in": "r²SCAN", "before_relaxation": {"source": "a calculated one from the Alexandria database", "space_group": "P4/mmm", "cell": {"a": 4.13, "c": 2.906}, "sites": [["V", "1a", 0, 0, 0], ["V", "2e", 0, 0.5, 0.5], ["Fe", "1c", 0.5, 0.5, 0]]}}, "values": {"formation_energy_eV_per_atom": -0.065, "energy_above_hull_meV_per_atom": 20, "cohesive_energy_eV_per_atom": 4.74, "band_gap_eV": 0.0, "states_at_fermi_level_per_eV_per_atom": 0.69, "unenhanced_sommerfeld_coefficient_mJ_per_K2_per_mol_of_atoms": 1.63, "density_g_per_cm3": 6.86, "volume_Å3_per_atom": 12.63, "magnetic_order": "ferrimagnetic", "kind_of_order_is_decided_in_this_method": true, "net_moment_μB_per_formula_unit": 0.31, "dimensions_of_bonding": 3, "is_polar": false, "nearest_neighbours_Å": {"V–Fe": 2.54, "V–V": 2.54}, "neighbours": {"V1": "10 V (8 at 2.54 and 2 at 2.95 Å) and 4 Fe at 2.93 Å", "V2": "10 V (4 at 2.54, 4 at 2.93 and 2 at 2.95 Å) and 4 Fe at 2.54 Å", "Fe": "12 V (8 at 2.54 and 4 at 2.93 Å) and 2 Fe at 2.95 Å"}, "lowest_mixture_of_other_formulas": [{"formula": "V5Fe", "space_group": "Cmmm", "share_of_atoms": 0.833, "formation_energy_eV_per_atom": -0.051, "structure_is_from": "OQMD"}, {"formula": "VFe2", "space_group": "I4/mmm", "share_of_atoms": 0.167, "formation_energy_eV_per_atom": -0.127, "structure_is_by_analogy": true}], "energy_above_that_mixture_meV_per_atom": -1}, "notes_on_the_results": {"notes": ["The crystal lies 20 meV per atom above another structure of this formula, one built by analogy with a form of Mn₃Fe, in space group P4/mmm too but with its atoms arranged differently. That structure has a formation energy of −0.085 eV per atom and 12.7 Å³ per atom, and is listed with 4 atoms in its primitive cell. On its own mesh of k-points, that structure's gap is zero in r²SCAN.", "Another structure of this formula, one from the Materials Project in space group Pm-3n, lies 7 meV per atom below the crystal."]}, "run_times": {"relaxation_and_ground_state": ["The learned potential PET-OMat, first guess at the structure, which DFT may not use (4 atoms): 10 s on 4 vCPUs (Intel Xeon).", "r²SCAN single point, 2 runs (4 atoms, spin-polarised): 14 s (180 k-points) and 68 s (512 k-points, light settings) on 4 vCPUs (Intel Xeon).", "r²SCAN relaxation, 2 runs (4 atoms, 784 k-points): 11 s (6 steps) and 28 s (spin-polarised, 8 steps) on 4 vCPUs (Intel Xeon).", "r²SCAN relaxation, 2 runs (4 atoms, 4,096 k-points): 12 s (spin-polarised, 7 steps) and 18 s (6 steps) on 16 vCPUs.", "r²SCAN single point, 17 runs (light settings): from 7 s (4 atoms, 576 k-points) to 39 s (8 atoms, 288 k-points, spin-polarised) on 4 vCPUs (Intel Xeon), summing to 5.2 min.", "r²SCAN single point with band energies (4 atoms, 4,096 k-points, bands at 375 k-points, spin-polarised): 17 s on 16 vCPUs (Intel Xeon).", "Together these used 42 vCPU-minutes."]}}